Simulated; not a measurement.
{"material": "amorphous Al₇₄Si₁₈Y₈ oxide", "family": "amorphous high-κ oxides", "design": {"base": "Al", "second": "Si", "second_percent": 18, "third": "Y", "third_percent": 8, "fourth": null, "fourth_percent": 0, "nitrogen": 0}, "nominal_atomic_percent": {"Al": 28.57, "O": 61.39, "Si": 6.95, "Y": 3.09}, "method": "The learned potential PET-MAD-S 1.6 cooled 6 melts of about 101 atoms (starting temperature 3100 to 3700 K) at 69 to 81 K/ps, with its pressure corrected to DFT's, to 45% of their starting temperature, and then to 300 K in a few ps. r²SCAN+rVV10 then relaxed each glass's atoms and volume at 0 K. Springs kept the hot anions from pairing. So fast a quench leaves more disorder than a real glass has, and the composition may really crystallise or unmix. VASP then calculated the cells in r²SCAN+rVV10 at one k-point, without spin. A cell counts as relaxed if no force is over 0.15 eV/Å. A learned potential proposes how the ions follow a strain or a field, and directions in which it slides are pinned. That can leave one cell's modulus a fifth too high. The moduli are Voigt's averages, an upper bound. Neighbours are counted within 1.32 times the cation's usual distance to its three nearest anions, and their means are over the cations. The mean bond length averages each kind of bond's median. The formation energy is from the elements' crystals and molecules, whose runs had their own cutoff and k-meshes, with no correction. The electrons' responses are plain r²SCAN's. The spectrum is of independent electrons on a finer mesh, with the empty bands raised by HSE06's shift. Tauc's line is fitted where α is 30,000 to 200,000 per cm, and no gap is given where it ends well below the cells' lowest transitions. The index is at 633 nm, from ε∞ in a finite field, with that spectrum's dispersion.", "check_against_measurements": {"summary": "Against measurements on dense films and bulk glasses of oxides and oxynitrides, this method's mean error, and its root-mean-square error in a change, were: density 1% low and 5% (45 cases); Young's modulus 18% low and 21% (29 cases); index 1% high and 3% (34 cases); dielectric constant κ 3% low and 37% (76 cases); Tauc gap 13% low and 23% (31 cases, and 1 with no value). Over amorphous materials of all sorts, they were 1% high and 2% for 50 bond lengths, and 1% high and 13% for 53 coordination numbers. No formation energy or thermal conductivity was compared.", "properties": {"density": {"bar": "met", "least_change_taken_as_resolved": "12%"}, "Young's modulus": {"bar": "missed, with an error in a change of 21% (23% among films), against a bar of 11% and 64% for predicting no change", "least_change_taken_as_resolved": "26%"}, "refractive index": {"bar": "missed, with an error in a change of 4.1% among films, against a bar of 3.5% and 19% for predicting no change", "least_change_taken_as_resolved": "7%"}, "dielectric constant κ": {"bar": "missed, with an error in a change of 37% (45% among films), against a bar of 15% and 90% for predicting no change", "least_change_taken_as_resolved": "57%"}, "Tauc gap": {"bar": "missed, with an error in a change of 23%, against a bar of 9% and 39% for predicting no change", "least_change_taken_as_resolved": "26%"}, "mean bond length": {"bar": "missed, with an error in a change of 2.7% among films, against a bar of 2% and 22% for predicting no change", "least_change_taken_as_resolved": "4%"}, "mean coordination number": {"bar": "missed, with an error in a change of 13% (15% among films), against a bar of 10% and 69% for predicting no change", "least_change_taken_as_resolved": "17%"}}}, "density_g_per_cm3": {"mean": 3.21, "standard_error": 0.042, "cells": 6}, "youngs_modulus_gpa": {"mean": 132.706, "standard_error": 7.203, "cells": 6}, "refractive_index": {"mean": 1.672, "standard_error": 0.009, "cells": 4}, "static_dielectric_constant": {"mean": 8.443, "standard_error": 0.204, "cells": 4}, "tauc_gap_ev": {"mean": 6.086, "standard_error": 0.085, "cells": 4}, "mean_coordination": {"mean": 4.628, "standard_error": 0.072, "cells": 6}, "mean_bond_length_angstrom": {"mean": 1.842, "standard_error": 0.008, "cells": 6}, "formation_energy_ev_per_atom": {"mean": -3.217, "standard_error": 0.006, "cells": 6}, "reuss_lower_bound_on_youngs_modulus_gpa": 119.922, "neighbours": {"Al": {"O": {"number": 4.526, "median_distance_angstrom": 1.806}}, "O": {"Al": {"number": 2.105, "median_distance_angstrom": 1.806}, "Si": {"number": 0.454, "median_distance_angstrom": 1.627}, "Y": {"number": 0.352, "median_distance_angstrom": 2.33}}, "Si": {"O": {"number": 4.024, "median_distance_angstrom": 1.627}}, "Y": {"O": {"number": 6.895, "median_distance_angstrom": 2.33}}}, "spectrum": {"note": "Near and below the gap it includes the defect states that so fast a quench leaves.", "photon_energy_ev": [5.1, 5.6, 6.1, 6.6, 7.1, 7.6, 8.1, 8.6, 9.1], "epsilon_2": [0.001, 0.005, 0.041, 0.124, 0.261, 0.463, 0.81, 1.202, 1.446]}, "notes_on_the_results": {"remarks": ["HSE06's highest filled and lowest empty levels at Γ, which may be a defect's, lie 5.49, 5.75, 5.89, 5.18 eV apart in the cells. It puts the six levels on each side of the gap 1.18 eV further apart, on average, than r²SCAN does.", "Tauc's line is fitted to the cells' mean r²SCAN spectrum of independent electrons, raised by that much, where α is 30,000 to 200,000 cm⁻¹. α first reaches 10,000 cm⁻¹ at 6.35 eV and 100,000 cm⁻¹ at 7.70 eV.", "The cells' own indices are 1.676, 1.677, 1.690, 1.646, and those cells' mean density is 3.232 g/cm³."]}, "run_times": ["melt and quench on the learned potential PET-MAD-S 1.6 (with VASP's single points, to correct its pressure), 6 runs (101 atoms): 3,451 to 6,630 s each on 4 vCPUs (AMD EPYC, Intel Xeon).", "r²SCAN+rVV10 relaxation in VASP, 6 runs (101 atoms): 196 to 473 s each on 16 vCPUs (AMD EPYC, Intel Xeon).", "r²SCAN response to a field in VASP, 4 runs (101 atoms): 560 to 1,079 s each on 16 vCPUs (AMD EPYC, Intel Xeon).", "r²SCAN+rVV10 force constants in VASP, 4 runs (101 atoms): 417 to 732 s each on 16 vCPUs (AMD EPYC).", "r²SCAN+rVV10 elastic constants in VASP, 6 runs (101 atoms): 600 to 957 s each on 16 vCPUs (AMD EPYC, Intel Xeon).", "HSE06 levels in VASP, 4 runs (101 atoms): 144 to 192 s each on 16 vCPUs (AMD EPYC).", "r²SCAN optical spectrum in VASP, 4 runs (101 atoms): 335 to 661 s each on 16 vCPUs (AMD EPYC, Intel Xeon)."]}